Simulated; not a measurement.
{"formula": "C12H17NO3", "space_group": "P-1", "property": "electric field gradients and quadrupole couplings", "method": {"name": "r²SCAN+rVV10", "program": "dft", "known_error": "In our tests on 74 crystals, 83 quadrupole couplings of various elements lay typically 10% from the measured ones, and within 25% four times in five, though small ones can be far off."}, "notes": ["The gradients are for atoms at rest. Vzz is the tensor's principal value of largest size. A coupling is the size of eQVzz/h, for the isotope's tabulated quadrupole moment Q (Stone, IAEA, INDC(NDS)-0833, 2021). A site's number counts its element's sites in the structure's order.", "Our tests had no ²H, and no ¹⁴N in a molecule. Where water or a CH₃, NH₃ or NH₄ group turns, a measured coupling is an average, and can be far smaller.", "The remaining notes are on the crystal's structure and ground state.", "In a crystal of molecules, the gap in r²SCAN+rVV10 was typically 35 to 45% narrower than by G₀W₀ in our tests."], "caution": "Some of these results are doubtful; see the notes after them.", "values": {"sites": {"C1": {"Vzz_1e21_V_per_m2": 1.66, "asymmetry": 0.76}, "C2": {"Vzz_1e21_V_per_m2": 3.0, "asymmetry": 0.12}, "C3": {"Vzz_1e21_V_per_m2": 0.55, "asymmetry": 0.32}, "C4": {"Vzz_1e21_V_per_m2": 1.96, "asymmetry": 0.35}, "C5": {"Vzz_1e21_V_per_m2": 3.1, "asymmetry": 0.11}, "C6": {"Vzz_1e21_V_per_m2": 2.66, "asymmetry": 0.44}, "C7": {"Vzz_1e21_V_per_m2": -3.43, "asymmetry": 0.11}, "C8": {"Vzz_1e21_V_per_m2": 2.27, "asymmetry": 0.2}, "C9": {"Vzz_1e21_V_per_m2": 2.66, "asymmetry": 0.19}, "C10": {"Vzz_1e21_V_per_m2": 1.15, "asymmetry": 0.4}, "C11": {"Vzz_1e21_V_per_m2": -3.88, "asymmetry": 0.91}, "C12": {"Vzz_1e21_V_per_m2": 0.77, "asymmetry": 0.66}, "H1": {"Vzz_1e21_V_per_m2": 2.78, "asymmetry": 0.03, "isotope": "2H", "quadrupole_coupling_size_MHz": 0.192, "highest_NQR_line_MHz": 0.145}, "H2": {"Vzz_1e21_V_per_m2": 2.58, "asymmetry": 0.06, "isotope": "2H", "quadrupole_coupling_size_MHz": 0.178, "highest_NQR_line_MHz": 0.136}, "H3": {"Vzz_1e21_V_per_m2": 2.75, "asymmetry": 0.02, "isotope": "2H", "quadrupole_coupling_size_MHz": 0.19, "highest_NQR_line_MHz": 0.144}, "H4": {"Vzz_1e21_V_per_m2": 2.89, "asymmetry": 0.06, "isotope": "2H", "quadrupole_coupling_size_MHz": 0.199, "highest_NQR_line_MHz": 0.153}, "H5": {"Vzz_1e21_V_per_m2": 2.84, "asymmetry": 0.03, "isotope": "2H", "quadrupole_coupling_size_MHz": 0.196, "highest_NQR_line_MHz": 0.149}, "H6": {"Vzz_1e21_V_per_m2": 2.64, "asymmetry": 0.05, "isotope": "2H", "quadrupole_coupling_size_MHz": 0.183, "highest_NQR_line_MHz": 0.139}, "H7": {"Vzz_1e21_V_per_m2": 2.8, "asymmetry": 0.02, "isotope": "2H", "quadrupole_coupling_size_MHz": 0.193, "highest_NQR_line_MHz": 0.146}, "H8": {"Vzz_1e21_V_per_m2": 2.92, "asymmetry": 0.07, "isotope": "2H", "quadrupole_coupling_size_MHz": 0.202, "highest_NQR_line_MHz": 0.154}, "H9": {"Vzz_1e21_V_per_m2": 2.63, "asymmetry": 0.07, "isotope": "2H", "quadrupole_coupling_size_MHz": 0.182, "highest_NQR_line_MHz": 0.139}, "H10": {"Vzz_1e21_V_per_m2": 2.85, "asymmetry": 0.05, "isotope": "2H", "quadrupole_coupling_size_MHz": 0.197, "highest_NQR_line_MHz": 0.15}, "H11": {"Vzz_1e21_V_per_m2": 2.82, "asymmetry": 0.03, "isotope": "2H", "quadrupole_coupling_size_MHz": 0.195, "highest_NQR_line_MHz": 0.148}, "H12": {"Vzz_1e21_V_per_m2": 2.93, "asymmetry": 0.06, "isotope": "2H", "quadrupole_coupling_size_MHz": 0.203, "highest_NQR_line_MHz": 0.155}, "H13": {"Vzz_1e21_V_per_m2": 2.74, "asymmetry": 0.03, "isotope": "2H", "quadrupole_coupling_size_MHz": 0.189, "highest_NQR_line_MHz": 0.143}, "H14": {"Vzz_1e21_V_per_m2": 2.79, "asymmetry": 0.02, "isotope": "2H", "quadrupole_coupling_size_MHz": 0.193, "highest_NQR_line_MHz": 0.146}, "H15": {"Vzz_1e21_V_per_m2": 3.01, "asymmetry": 0.15, "isotope": "2H", "quadrupole_coupling_size_MHz": 0.208, "highest_NQR_line_MHz": 0.164}, "H16": {"Vzz_1e21_V_per_m2": 2.82, "asymmetry": 0.03, "isotope": "2H", "quadrupole_coupling_size_MHz": 0.195, "highest_NQR_line_MHz": 0.148}, "H17": {"Vzz_1e21_V_per_m2": 2.8, "asymmetry": 0.02, "isotope": "2H", "quadrupole_coupling_size_MHz": 0.193, "highest_NQR_line_MHz": 0.146}, "O1": {"Vzz_1e21_V_per_m2": -15.0, "asymmetry": 0.02, "isotope": "17O", "quadrupole_coupling_size_MHz": 9.29, "highest_NQR_line_MHz": 2.79}, "O2": {"Vzz_1e21_V_per_m2": 14.6, "asymmetry": 0.72, "isotope": "17O", "quadrupole_coupling_size_MHz": 9.02, "highest_NQR_line_MHz": 2.5}, "O3": {"Vzz_1e21_V_per_m2": 18.8, "asymmetry": 0.6, "isotope": "17O", "quadrupole_coupling_size_MHz": 11.6, "highest_NQR_line_MHz": 3.28}, "N": {"Vzz_1e21_V_per_m2": -15.0, "asymmetry": 0.81, "Vzz_axis": "at 81° to its shortest bond (to O)", "isotope": "14N", "quadrupole_coupling_size_MHz": 7.41, "highest_NQR_line_MHz": 7.05}}}, "structure": {"cell": {"a": 6.81, "b": 9.181, "c": 9.68, "alpha": 78.93, "beta": 89.15, "gamma": 75.39}, "sites": [["C", "2i", 0.0633, 0.1395, 0.2889], ["C", "2i", 0.093, 0.5519, 0.8344], ["C", "2i", 0.0914, 0.7924, 0.1501], ["C", "2i", 0.1156, 0.3877, 0.1833], ["C", "2i", 0.1449, 0.799, 0.733], ["C", "2i", 0.1506, 0.9762, 0.3613], ["C", "2i", 0.1946, 0.2344, 0.2459], ["C", "2i", 0.2245, 0.645, 0.7931], ["C", "2i", 0.257, 0.8787, 0.1418], ["C", "2i", 0.2915, 0.3997, 0.5099], ["C", "2i", 0.3923, 0.2437, 0.5913], ["C", "2i", 0.4453, 0.8011, 0.0719], ["H", "2i", 0.0538, 0.1401, 0.8204], ["H", "2i", 0.0337, 0.9124, 0.3799], ["H", "2i", 0.0702, 0.7638, 0.0477], ["H", "2i", 0.1518, 0.4321, 0.8826], ["H", "2i", 0.1443, 0.3986, 0.4691], ["H", "2i", 0.1973, 0.9953, 0.0811], ["H", "2i", 0.1346, 0.6855, 0.2278], ["H", "2i", 0.2199, 0.4582, 0.1492], ["H", "2i", 0.2202, 0.9749, 0.4629], ["H", "2i", 0.246, 0.8727, 0.7018], ["H", "2i", 0.3854, 0.4321, 0.4228], ["H", "2i", 0.3875, 0.6003, 0.8087], ["H", "2i", 0.2739, 0.4843, 0.5776], ["H", "2i", 0.4121, 0.8065, 0.9611], ["H", "2i", 0.4322, 0.068, 0.2824], ["H", "2i", 0.5017, 0.3197, 0.8778], ["H", "2i", 0.432, 0.1432, 0.9206], ["O", "2i", 0.3199, 0.1346, 0.6156], ["O", "2i", 0.3982, 0.1816, 0.2669], ["O", "2i", 0.4184, 0.7588, 0.3636], ["N", "2i", 0.3175, 0.9063, 0.2784]], "relaxed_in": "r²SCAN+rVV10", "starting_structure": "a measured one from the Crystallography Open Database"}, "ground_state": {"method": "r²SCAN+rVV10", "program": "dft", "energy_above_hull_meV_per_atom": 190, "magnetic_order": "none"}, "notes_on_the_results": {"notes": ["By Löwdin's projections, N's p orbital along the axis of Vzz holds 1.66 electrons, and the two across it 1.01 each on average. These counts move charge from anions to cations, so they compare only between sites with like neighbours, and to about 0.03 electron. In our tests such counts followed large changes of a gradient, but not always those of about 10%.", "Where the asymmetry is near 1, Vzz's sign and axis say little.", "The remaining notes are on the crystal's structure and ground state.", "Its volume ends 10% smaller than in the measured structure from which it began. The calculation leaves out thermal and zero-point expansion."]}, "run_times": {"this_property": ["r²SCAN+rVV10 single point with electric field gradients (66 atoms, 72 k-points): 28 s on 16 vCPUs (Intel Xeon).", "r²SCAN+rVV10 single point (66 atoms, 72 k-points): 25 s on 16 vCPUs (AMD EPYC).", "Together these used 14 vCPU-minutes."]}}